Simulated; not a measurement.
{"formula": "Zr5Ti", "space_group": "Amm2", "property": "electric field gradients and quadrupole couplings", "method": {"name": "r²SCAN", "program": "dft", "known_error": "In our tests on 74 crystals, 83 quadrupole couplings of various elements lay typically 10% from the measured ones, and within 25% four times in five, though small ones can be far off."}, "notes": ["The gradients are for atoms at rest. Vzz is the tensor's principal value of largest size. A coupling is the size of eQVzz/h, for the isotope's tabulated quadrupole moment Q (Stone, IAEA, INDC(NDS)-0833, 2021). A site's number counts its element's sites in the structure's order."], "caution": "The crystal's structure or ground state is in some doubt; see the notes after the results.", "values": {"sites": {"Zr1": {"Vzz_1e21_V_per_m2": 2.88, "asymmetry": 0.47, "isotope": "91Zr", "quadrupole_coupling_size_MHz": 12.2, "highest_NQR_line_MHz": 3.53}, "Zr2": {"Vzz_1e21_V_per_m2": 5.59, "asymmetry": 0.24, "isotope": "91Zr", "quadrupole_coupling_size_MHz": 23.8, "highest_NQR_line_MHz": 7.05}, "Zr3": {"Vzz_1e21_V_per_m2": 4.16, "asymmetry": 0.0, "isotope": "91Zr", "quadrupole_coupling_size_MHz": 17.7, "highest_NQR_line_MHz": 5.31}, "Zr4": {"Vzz_1e21_V_per_m2": 5.33, "asymmetry": 0.14, "isotope": "91Zr", "quadrupole_coupling_size_MHz": 22.7, "highest_NQR_line_MHz": 6.78}, "Zr5": {"Vzz_1e21_V_per_m2": 6.02, "asymmetry": 0.21, "isotope": "91Zr", "quadrupole_coupling_size_MHz": 25.6, "highest_NQR_line_MHz": 7.61}, "Ti": {"Vzz_1e21_V_per_m2": 1.6, "asymmetry": 0.08, "Vzz_axis": "along a", "isotope": "49Ti", "quadrupole_coupling_size_MHz": 9.56, "highest_NQR_line_MHz": 2.05}}}, "structure": {"cell": {"a": 5.066, "b": 3.208, "c": 16.598}, "sites": [["Zr", "2a", 0, 0, 0], ["Zr", "2a", 0, 0, 0.3298], ["Zr", "2a", 0, 0, 0.6607], ["Zr", "2b", 0.5, 0, 0.2141], ["Zr", "2b", 0.5, 0, 0.888], ["Ti", "2b", 0.5, 0, 0.5525]], "relaxed_in": "r²SCAN", "starting_structure": "a calculated one from the Alexandria database"}, "ground_state": {"method": "r²SCAN", "program": "dft", "energy_above_hull_meV_per_atom": 47, "magnetic_order": "none"}, "notes_on_the_results": {"notes": ["At Zr1, Zr2, Zr3, Zr4 and Zr5, a coarser mesh of k-points may change the gradient by up to a quarter, or by 0.04 × 10²¹ V/m² where it is small.", "The remaining notes are on the crystal's structure and ground state.", "Another structure of this formula, one from Alexandria in space group P-62m, lies 10 meV per atom below the crystal."]}, "run_times": {"this_property": ["r²SCAN single point with electric field gradients, 2 runs (6 atoms): 16 s (1,440 k-points) and 28 s (2,750 k-points) on 16 vCPUs (AMD EPYC)."]}}